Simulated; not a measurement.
{"material": "amorphous SiO₂/largely crystalline HfO₂ with an oxide layer of 75% Ti and 25% Hg", "family": "dipole layers between amorphous silica and largely crystalline hafnia", "design": {"dopant": "Ti", "codopant": "Hg", "share": 25}, "added_cations_1e14_per_cm2": {"Hg": 1.81, "Ti": 5.44}, "method": "Learned potentials made this structure. NEP89 quenched the two films, and PET-MAD relaxed them, and then, with every mass set to 25 u, melted the middle of the stack at 5000 K, held it at 3200 K for 4.5 ps, cooled it to 1400 K in 9 ps and then to 100 K, and relaxed it. r²SCAN at 500 eV (PAW, Γ point, dipole correction) then relaxed it for up to 12 steps, towards 0.12 eV/Å. Atoms tagged 0 stayed where the potentials put them, and those tagged 2 moved as one body. The undoped stacks' and crystalline oxides' values were calculated beforehand in the DFT code, with the same PAW files. A threshold shift is the vacuum step of a blank, which is the same stack with a layer of HfO₂, less this stack's.", "check_against_measurements": "This method missed its check: for six elements, differences between mean shifts were 0.32 V off, where 0.25 was allowed and predicting no change gives 0.44. That supports a large change's direction, and not its size. The other quantities are unchecked. No measured shift was compared for Hg. Measured with Ti alone, in other stacks: about +0.25 V for 1 nm of its oxide (Maeng et al., Applied Physics Letters 96, 082905, 2010).", "limits": "There is no silicon channel, gate metal or fixed charge, and the layer was put at the interface by hand. The potentials have no explicit long-range electrostatics. PET-MAD's energies favour large dipoles more than r²SCAN's do, so it probably exaggerates differences between layers. The slab's free faces can set its gap. The melt's height is fixed by an assumed volume for each oxide, which the added thickness mostly repeats.", "note": "This is one small glass. Its step scatters from glass to glass by 0.6 to 1.2 V, depending on the layer, so only the mean of many is a prediction. A state's shares are as the DFT code divides it among the atoms, and another division would give other shares.", "zero_of_the_shifts": "The blank only adds HfO₂ to HfO₂, which should shift nothing, yet its vacuum step lies 0.26 ± 0.05 V from that of the stack with no layer, for an unknown cause. So the zero of these shifts is unsure by about that much, and those from the blank were mostly more negative than the measured ones.", "threshold_shift_of_all_cells_V": {"mean": -0.39, "standard_error": 0.068, "cells": 112, "mean_from_the_stack_with_no_layer": -0.12}, "r2SCAN": {"vacuum_step_hafnia_less_silica_eV": -0.03, "slab_gap_eV": 2.007, "highest_filled_state_shares": {"O": 0.94, "Si": 0.0, "Hf": 0.06, "Hg": 0.0, "Ti": 0.0}, "lowest_empty_state_shares": {"O": 0.47, "Si": 0.04, "Hf": 0.02, "Hg": 0.39, "Ti": 0.07}, "threshold_shift_V": -1.321, "largest_force_left_eV_per_angstrom": 0.064, "dopants": {"Hg": {"effective_coordination_number": 2.01, "oxygen_bond_angstrom": 2.036, "share_of_its_oxygens_on_Si": 0.75, "share_of_its_oxygens_on_Hf": 0.25}, "Ti": {"effective_coordination_number": 4.25, "oxygen_bond_angstrom": 1.871, "share_of_its_oxygens_on_Si": 0.14, "share_of_its_oxygens_on_Hf": 0.77}}, "Si_O_Si_bridges": 44, "oxygens_on_one_Si": 8, "O_O_bonds": 0}, "structure_from_the_learned_potentials": {"cell_angstrom": [10.5, 10.5, 29.0], "elements": "O O O O Si O O Si O Si O Si O O O O O Si Si O O Si Si Si O Si O O O Si O O O Si Si O O O Si O Si O O Si O Si O O Si O O O O O Si O O O O O O Si O Si Si O O O Si O O Si O O Hf O O O O O Hf O Hf Hf O O O Hf Hf O Hf Hf O O Hf Hf O O O O O O O O O Hf O O Hf Hf O O O O O O O Hf O O O Hf Hf Hf O Hf Hf O O O Hf O O O Hf O O O Hf O Hf O Hf O Hg O O Ti Ti O Ti O O Ti O Ti O O O O O Ti O Hg O O", "tags": "1110101011001110101010100111111101010000011100000000000110011100111100011122121222121121222221111111221212212122121121211121112222122112211121221111111111111111111111", "positions_angstrom": [[0.378, 4.307, 9.772], [7.586, 8.021, 9.95], [10.249, 2.909, 11.948], [5.884, 2.443, 5.626], [9.835, 1.756, 10.84], [0.564, 1.267, 5.542], [1.392, 2.735, 15.757], [8.22, 1.629, 8.427], [9.014, 6.074, 9.354], [3.693, 4.34, 10.841], [4.979, 0.571, 7.392], [3.121, 4.092, 7.809], [4.328, 1.078, 12.308], [0.765, 9.301, 10.313], [1.645, 0.272, 12.521], [8.508, 2.124, 5.387], [0.01, 8.757, 12.914], [9.2, 8.319, 6.004], [1.518, 8.36, 9.183], [8.0, 7.351, 5.398], [5.57, 0.703, 10.069], [5.835, 0.018, 8.645], [6.581, 7.366, 11.045], [1.862, 1.843, 8.904], [3.276, 1.653, 5.758], [4.433, 7.95, 9.082], [8.505, 2.045, 9.963], [3.356, 4.827, 9.306], [7.382, 6.442, 16.135], [10.425, 5.849, 10.053], [7.012, 5.886, 11.514], [1.051, 6.874, 9.589], [7.012, 6.582, 7.675], [10.322, 8.588, 14.533], [3.934, 6.487, 6.296], [3.071, 8.635, 9.574], [9.583, 1.3, 7.623], [5.411, 6.386, 5.602], [4.66, 1.943, 6.576], [0.157, 7.94, 5.354], [6.974, 6.236, 6.074], [9.647, 0.36, 11.618], [3.084, 1.526, 9.883], [6.037, 5.001, 12.503], [1.915, 0.639, 7.812], [9.534, 1.0, 6.02], [1.792, 3.168, 7.941], [2.84, 7.321, 5.437], [8.152, 7.243, 8.635], [7.395, 0.229, 8.238], [2.162, 9.77, 5.551], [4.149, 7.168, 7.738], [7.429, 4.682, 5.755], [3.195, 5.057, 6.521], [1.643, 8.293, 5.934], [2.28, 3.92, 11.589], [5.103, 7.261, 10.385], [9.048, 9.944, 5.753], [7.467, 2.858, 7.668], [6.105, 5.808, 13.919], [4.78, 3.146, 10.712], [4.41, 1.595, 10.78], [4.41, 3.12, 7.666], [1.981, 0.748, 6.167], [0.681, 4.118, 11.38], [0.588, 1.682, 9.847], [5.566, 8.976, 8.643], [0.066, 5.617, 11.71], [7.337, 3.072, 6.06], [9.196, 7.953, 7.607], [1.437, 8.235, 7.531], [0.46, 9.893, 11.837], [5.105, 7.618, 15.316], [0.357, 9.242, 19.833], [2.139, 0.508, 23.218], [0.386, 6.907, 23.642], [6.161, 3.651, 15.582], [2.142, 9.755, 21.633], [6.16, 0.428, 17.312], [5.64, 9.762, 21.63], [9.138, 0.509, 23.216], [5.639, 7.235, 21.831], [8.923, 9.969, 19.471], [5.639, 0.512, 23.214], [1.156, 8.258, 15.352], [4.638, 0.56, 15.237], [5.639, 1.985, 21.824], [7.138, 7.558, 14.516], [7.39, 8.349, 22.114], [7.39, 4.466, 23.587], [5.638, 5.761, 23.218], [0.39, 3.094, 22.116], [3.89, 4.466, 23.59], [2.072, 4.004, 18.18], [5.138, 5.542, 15.873], [9.078, 4.759, 19.523], [3.884, 8.626, 20.068], [4.131, 3.188, 20.009], [8.408, 9.063, 17.628], [4.066, 5.836, 19.898], [0.389, 4.464, 23.587], [9.14, 7.23, 21.821], [9.221, 7.368, 14.696], [7.392, 6.909, 23.64], [1.764, 7.398, 18.556], [7.39, 3.099, 22.113], [2.139, 7.227, 21.827], [7.454, 8.524, 19.936], [3.888, 8.347, 22.117], [3.212, 2.203, 18.616], [7.389, 9.716, 23.588], [0.388, 9.714, 23.584], [7.379, 3.46, 19.954], [2.139, 1.977, 21.826], [7.306, 0.56, 19.8], [3.057, 9.081, 17.139], [3.887, 6.907, 23.646], [5.677, 4.654, 19.605], [9.14, 1.98, 21.826], [7.323, 5.946, 19.817], [1.5, 1.112, 18.454], [9.422, 5.535, 16.228], [3.888, 3.098, 22.115], [4.966, 9.345, 16.354], [9.294, 0.941, 17.837], [7.253, 7.169, 18.255], [2.138, 5.758, 23.219], [5.638, 4.513, 21.632], [3.888, 1.657, 23.642], [3.89, 9.716, 23.591], [2.307, 9.472, 19.246], [7.388, 1.659, 23.639], [9.136, 9.758, 21.63], [0.93, 5.711, 16.111], [5.719, 9.941, 19.543], [9.14, 4.507, 21.629], [0.389, 1.656, 23.645], [9.594, 3.892, 17.537], [2.164, 5.575, 19.585], [6.585, 8.264, 12.452], [9.139, 5.76, 23.213], [6.981, 9.344, 15.35], [0.39, 8.344, 22.113], [2.141, 4.506, 21.634], [5.422, 9.953, 12.549], [0.262, 5.649, 20.052], [8.857, 4.262, 14.784], [2.122, 7.445, 16.776], [5.629, 1.74, 16.146], [3.959, 0.424, 19.128], [7.492, 3.201, 14.456], [6.689, 3.548, 12.795], [5.691, 8.509, 18.025], [0.021, 2.319, 18.156], [5.834, 5.52, 17.77], [2.228, 4.33, 16.204], [10.397, 2.913, 19.812], [4.51, 5.215, 11.939], [3.362, 6.141, 16.811], [3.589, 4.432, 15.075], [9.106, 6.344, 18.036], [8.312, 10.417, 16.363], [7.524, 1.526, 15.286], [1.524, 1.466, 14.161], [4.364, 2.656, 17.135], [9.642, 9.957, 15.191]]}, "structure_after_r2SCAN": {"cell_angstrom": [10.5, 10.5, 29.0], "elements": "O O O O Si O O Si O Si O Si O O O O O Si Si O O Si Si Si O Si O O O Si O O O Si Si O O O Si O Si O O Si O Si O O Si O O O O O Si O O O O O O Si O Si Si O O O Si O O Si O O Hf O O O O O Hf O Hf Hf O O O Hf Hf O Hf Hf O O Hf Hf O O O O O O O O O Hf O O Hf Hf O O O O O O O Hf O O O Hf Hf Hf O Hf Hf O O O Hf O O O Hf O O O Hf O Hf O Hf O Hg O O Ti Ti O Ti O O Ti O Ti O O O O O Ti O Hg O O", "tags": "1110101011001110101010100111111101010000011100000000000110011100111100011122121222121121222221111111221212212122121121211121112222122112211121221111111111111111111111", "positions_angstrom": [[0.334, 4.276, 9.756], [7.557, 8.014, 9.93], [10.242, 2.864, 11.938], [5.884, 2.443, 5.626], [9.832, 1.719, 10.83], [0.564, 1.267, 5.542], [1.209, 2.448, 15.702], [8.22, 1.629, 8.427], [9.023, 6.085, 9.348], [3.642, 4.314, 10.787], [4.979, 0.571, 7.392], [3.121, 4.092, 7.809], [4.323, 1.085, 12.298], [0.658, 9.258, 10.208], [1.604, 0.035, 12.469], [8.508, 2.124, 5.387], [-0.153, 8.564, 12.714], [9.2, 8.319, 6.004], [1.498, 8.322, 9.169], [8.0, 7.351, 5.398], [5.571, 0.7, 10.063], [5.835, 0.018, 8.645], [6.537, 7.316, 10.988], [1.862, 1.843, 8.904], [3.276, 1.653, 5.758], [4.402, 7.963, 9.077], [8.504, 2.041, 9.958], [3.317, 4.848, 9.272], [7.227, 6.182, 15.954], [10.426, 5.828, 10.046], [6.988, 5.813, 11.375], [1.078, 6.818, 9.568], [7.012, 6.582, 7.675], [10.145, 8.354, 14.33], [3.934, 6.487, 6.296], [3.038, 8.635, 9.577], [9.583, 1.3, 7.623], [5.411, 6.386, 5.602], [4.66, 1.943, 6.576], [0.157, 7.94, 5.354], [6.974, 6.236, 6.074], [9.617, 0.318, 11.584], [3.066, 1.479, 9.883], [6.025, 4.859, 12.314], [1.915, 0.639, 7.812], [9.534, 1.0, 6.02], [1.792, 3.168, 7.941], [2.84, 7.321, 5.437], [8.152, 7.243, 8.635], [7.395, 0.229, 8.238], [2.162, 9.77, 5.551], [4.149, 7.168, 7.738], [7.429, 4.682, 5.755], [3.195, 5.057, 6.521], [1.643, 8.293, 5.934], [2.248, 3.877, 11.54], [5.064, 7.22, 10.335], [9.048, 9.944, 5.753], [7.467, 2.858, 7.668], [6.075, 5.562, 13.766], [4.729, 3.128, 10.61], [4.4, 1.573, 10.771], [4.41, 3.12, 7.666], [1.981, 0.748, 6.167], [0.649, 4.081, 11.365], [0.581, 1.66, 9.833], [5.539, 8.984, 8.641], [0.061, 5.585, 11.697], [7.337, 3.072, 6.06], [9.196, 7.953, 7.607], [1.437, 8.235, 7.531], [0.37, 9.766, 11.76], [4.944, 7.346, 15.094], [0.135, 8.982, 19.534], [1.911, 0.17, 22.944], [0.158, 6.568, 23.368], [5.98, 3.395, 15.323], [1.914, 9.416, 21.36], [6.01, 0.182, 17.018], [5.412, 9.424, 21.356], [8.91, 0.171, 22.942], [5.411, 6.897, 21.557], [8.703, 9.676, 19.216], [5.411, 0.174, 22.941], [0.992, 8.034, 15.12], [4.423, 0.285, 14.981], [5.411, 1.647, 21.551], [7.014, 7.331, 14.36], [7.162, 8.01, 21.84], [7.162, 4.128, 23.313], [5.41, 5.423, 22.945], [0.162, 2.756, 21.842], [3.662, 4.127, 23.317], [1.908, 3.767, 17.951], [4.947, 5.28, 15.632], [8.85, 4.451, 19.272], [3.661, 8.338, 19.79], [3.909, 2.848, 19.737], [8.189, 8.784, 17.355], [3.86, 5.521, 19.661], [0.161, 4.126, 23.313], [8.912, 6.892, 21.547], [9.078, 7.108, 14.484], [7.164, 6.57, 23.367], [1.556, 7.127, 18.316], [7.162, 2.76, 21.839], [1.911, 6.889, 21.554], [7.247, 8.225, 19.67], [3.66, 8.008, 21.844], [3.004, 1.922, 18.312], [7.161, 9.378, 23.315], [0.16, 9.376, 23.311], [7.159, 3.146, 19.669], [1.911, 1.639, 21.552], [7.089, 0.26, 19.53], [2.867, 8.808, 16.886], [3.659, 6.569, 23.372], [5.449, 4.323, 19.335], [8.912, 1.642, 21.553], [7.078, 5.631, 19.576], [1.291, 0.826, 18.177], [9.234, 5.28, 16.03], [3.66, 2.76, 21.842], [4.771, 9.071, 16.113], [9.077, 0.662, 17.558], [7.033, 6.87, 18.034], [1.91, 5.42, 22.946], [5.41, 4.175, 21.358], [3.66, 1.319, 23.368], [3.662, 9.377, 23.317], [2.092, 9.204, 18.991], [7.16, 1.321, 23.366], [8.908, 9.42, 21.357], [0.735, 5.461, 15.863], [5.492, 9.651, 19.308], [8.912, 4.169, 21.356], [0.161, 1.317, 23.371], [9.397, 3.62, 17.288], [1.949, 5.308, 19.396], [6.507, 8.176, 12.39], [8.911, 5.422, 22.94], [6.757, 9.131, 15.095], [0.162, 8.005, 21.839], [1.913, 4.168, 21.361], [5.373, 9.912, 12.621], [0.037, 5.333, 19.806], [8.717, 3.987, 14.582], [1.929, 7.189, 16.548], [5.452, 1.478, 15.866], [3.761, 0.138, 18.805], [7.335, 2.968, 14.219], [6.641, 3.384, 12.514], [5.496, 8.25, 17.766], [-0.178, 2.029, 17.876], [5.6, 5.245, 17.514], [2.042, 4.115, 15.999], [10.192, 2.589, 19.538], [4.485, 5.185, 11.843], [3.16, 5.874, 16.557], [3.392, 4.152, 14.843], [8.898, 6.066, 17.837], [8.091, 10.165, 16.146], [7.321, 1.27, 14.969], [1.459, 1.198, 14.124], [4.217, 2.392, 16.883], [9.433, 9.703, 14.959]]}, "run_times": ["melt and quench of 2 cells with the learned potential PET-MAD, 64 runs (166 atoms): 3,304 to 5,383 s each on 4 vCPUs (AMD EPYC, Intel Xeon).", "r²SCAN relaxation, 123 runs (166 atoms): 114 to 1,283 s each on 16 vCPUs (AMD EPYC, Intel Xeon).", "HSE06 single point, 4 runs (166 atoms): 434 to 530 s each on 16 vCPUs (AMD EPYC)."]}